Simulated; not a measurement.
{"formula": "GaTiV3Se8", "space_group": "R3m", "property": "electric field gradients and quadrupole couplings", "method": {"name": "r²SCAN", "program": "dft", "known_error": "In our tests on 74 crystals, none a known magnet or with a U, 83 quadrupole couplings lay typically 10% from the measured ones, but small ones can be far off, and in four salts with nearly degenerate d orbitals Fe's Mössbauer splittings were mostly 1.6 to 3 times too large."}, "notes": ["The gradients are for atoms at rest. Vzz is the tensor's principal value of largest size. A coupling is the size of eQVzz/h, for the isotope's tabulated quadrupole moment Q (Stone, IAEA, INDC(NDS)-0833, 2021). A site's number counts its element's sites in the structure's order.", "The gradients are those of the magnetic state, whose order, uneven filling of the orbitals or slight distortion can give a site a gradient or an asymmetry that the structure's symmetry forbids. Where it makes a site's atoms differ, the largest is given. An NQR line leaves out the hyperfine field of that order, which would split it.", "The remaining notes are on the crystal's structure and ground state.", "r²SCAN can choose the wrong magnetic order, or give one to a crystal that really has none."], "caution": "The crystal's structure or ground state is in some doubt; see the notes after the results.", "structure": {"cell": {"a": 7.308, "c": 18.057}, "sites": [["Ga", "3a", 0, 0, 0], ["Ti", "3a", 0, 0, 0.3906], ["V", "9b", 0.189, 0.811, 0.2038], ["Se", "3a", 0, 0, 0.1359], ["Se", "3a", 0, 0, 0.6275], ["Se", "9b", 0.1695, 0.8305, 0.4557], ["Se", "9b", 0.1789, 0.8211, 0.9524]], "relaxed_in": "r²SCAN", "starting_structure": "a guess, made by putting other elements into another crystal's structure, and relaxing or resizing it with learned potentials"}, "values": {"sites": {"Ga": {"Vzz_1e21_V_per_m2": 0.38, "asymmetry": 0.0, "Vzz_axis": "along c (towards a neighbouring Se)", "isotope": "69Ga", "quadrupole_coupling_size_MHz": 1.57, "highest_NQR_line_MHz": 0.783}, "Ti": {"Vzz_1e21_V_per_m2": 0.82, "asymmetry": 0.0, "isotope": "49Ti", "quadrupole_coupling_size_MHz": 4.87, "highest_NQR_line_MHz": 1.04}, "V": {"Vzz_1e21_V_per_m2": 3.09, "asymmetry": 0.24, "isotope": "51V", "quadrupole_coupling_size_MHz": 3.88, "highest_NQR_line_MHz": 0.827}, "Se1": {"Vzz_1e21_V_per_m2": 16.4, "asymmetry": 0.0}, "Se2": {"Vzz_1e21_V_per_m2": -6.82, "asymmetry": 0.0}, "Se3": {"Vzz_1e21_V_per_m2": -9.31, "asymmetry": 0.5}, "Se4": {"Vzz_1e21_V_per_m2": 16.6, "asymmetry": 0.18}}}, "ground_state": {"method": "r²SCAN", "program": "dft", "energy_above_hull_meV_per_atom": 0, "magnetic_order": "ferromagnetic", "kind_of_order_is_decided_in_this_method": false}, "notes_on_the_results": {"notes": ["By Löwdin's projections, Ga's p orbital along the axis of Vzz holds 0.57 electrons, and the two across it 0.56 each on average. These counts move charge from anions to cations, so they compare only between sites with like neighbours, and to about 0.03 electron. In our tests an imbalance of under 0.2 electron followed the gradient poorly.", "The remaining notes are on the crystal's structure and ground state.", "The magnetic order is undecided, since the lowest states are too close to rank with confidence.", "The gap depends on the order: in r²SCAN and on the same k-points, another state, with opposed spins and no net moment, has a gap of 0.67 eV.", "The Ti ions lie on a symmetry axis and, by a rough count from the net moment, may have their d level partly filled, and no run started from a Jahn–Teller distortion that alternates from ion to ion. So r²SCAN could have missed a gap that needs such a distortion, or an order of the orbitals or charges.", "Calculated moments can open a gap as narrow as this crystal's in one that is really a metal, as r²SCAN's do in TaSe₂, though a real gap may also be wider."]}, "run_times": {"this_property": ["r²SCAN single point with electric field gradients, 2 runs (13 atoms, spin-polarised): 47 s (7×7×7 k-mesh) and 69 s (9×9×9 k-mesh) on 16 vCPUs (AMD EPYC).", "r²SCAN single point (13 atoms, 400 k-points, spin-polarised): 70 s on 16 vCPUs (AMD EPYC).", "Together these used 50 vCPU-minutes."]}}